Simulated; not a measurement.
{"formula": "ZrSe2", "space_group": "P6_3/mmc", "property": "relaxed structure and formation energy", "method": {"name": "r²SCAN+rVV10", "program": "dft", "known_error": "On layered crystals in our tests, it missed measured formation enthalpies by 0.08 eV per atom and volumes by 1.9% on average. Its competing phases and elements may have used any of our builds. Put on one zero, their energies agreed within 0.13 meV per atom in nine of ten, but about one magnetic run in fifty ended in another state."}, "notes": ["A learned potential took the relaxation's first steps, and DFT finished it. No distortion of lower symmetry was looked for, except any that an order of spins or orbitals brings, so the crystal may be unstable against one.", "The hull is built from a list of measured and predicted phases of these elements, in the same method. Most of those were relaxed by a learned potential and then loosely by DFT, which in a few left the potential's cell as it was.", "In our tests the cohesive energies of 22 transition metals missed by 0.4 eV per atom on average, and a compound carries its elements' errors in proportion.", "A label such as Zr1 counts that element's sites, in the structure's order.", "The formation energy is relative to ω-Zr (lower in r²SCAN+rVV10 than its usual form) and trigonal Se."], "caution": "Some of these results are doubtful; see the notes after them.", "structure": {"cell": {"a": 3.737, "c": 25.213}, "sites": [["Zr", "2a", 0, 0, 0], ["Zr", "2b", 0, 0, 0.25], ["Se", "4f", "1/3", "2/3", 0.0631], ["Se", "4f", "1/3", "2/3", 0.684]], "relaxed_in": "r²SCAN+rVV10", "before_relaxation": {"source": "a calculated one from the Alexandria database", "space_group": "P6_3/mmc", "cell": {"a": 3.751, "c": 26.982}, "sites": [["Zr", "2a", 0, 0, 0], ["Zr", "2b", 0, 0, 0.25], ["Se", "4f", "1/3", "2/3", 0.0599], ["Se", "4f", "1/3", "2/3", 0.6876]]}}, "values": {"formation_energy_eV_per_atom": -1.484, "energy_above_hull_meV_per_atom": 86, "cohesive_energy_eV_per_atom": 5.28, "band_gap_eV": 0.17, "gap_is_direct": false, "least_direct_gap_eV": 0.95, "density_g_per_cm3": 5.43, "volume_Å3_per_atom": 25.41, "magnetic_order": "none", "dimensions_of_bonding": 2, "is_polar": false, "nearest_neighbours_Å": {"Zr–Se": 2.68}, "neighbours": {"Zr1": "6 Se at 2.68 Å [ZrSe₆ octahedron]", "Zr2": "6 Se at 2.72 Å and 6 Zr at 3.74 Å [ZrSe₆ trigonal prism]", "Se1": "3 Zr at 2.68 Å", "Se2": "3 Zr at 2.72 Å"}, "lowest_mixture_of_other_formulas": [{"formula": "Zr2Se3", "space_group": "Cc", "share_of_atoms": 0.556, "formation_energy_eV_per_atom": -1.602, "structure_is_by_analogy": true}, {"formula": "ZrSe3", "space_group": "P2_1/m", "share_of_atoms": 0.444, "formation_energy_eV_per_atom": -1.243, "structure_is_from": "the Materials Project"}], "energy_above_that_mixture_meV_per_atom": -42}, "measured": ["Measured on ZrSe2 (P-3m1): band gap 1.18 eV.", "Measured on ZrSe2 (P-3m1): band gap 1.2 eV.", "Measured on ZrSe2 (1T, P-3m1): band gap 1.1 eV.", "Measured on ZrSe2 (P-3m1): cohesive energy 5.09 eV per atom (heats of formation).", "Measured on ZrSe2 (P-3m1): density 5.47 g/cm³.", "Measured on ZrSe2 (hexagonal, P-3m1): density 5.48 g/cm³.", "Measured on ZrSe2 (P-3m1): smallest direct gap 1.61 eV."], "notes_on_the_results": {"notes": ["With a gap as narrow as this crystal's, r²SCAN+rVV10 can put the wrong valley lowest, as it does in Ge.", "Through its 6 Se, each Zr shares edges with 6 Zr.", "The strongest bonds, judged by their lengths, form layers, and the shortest contact between those is Se–Se at 3.73 Å.", "The crystal lies 86 meV per atom above another structure of this formula, one from the Materials Project in space group P-3m1. That structure has a formation energy of −1.570 eV per atom and 25.7 Å³ per atom, and is listed with 3 atoms in its primitive cell. On its own mesh of k-points, that structure's gap is 0.6 eV in r²SCAN+rVV10 (a full calculation, which looks between those k-points, may find it up to 1 eV narrower, or closed). The Materials Project or the COD lists a sample in that space group.", "No moments survive from a start with parallel spins.", "The band gap is indirect, from Γ to a point near k = (0.4, 0, 0). The least direct gap lies at a point near k = (0.33, 0, 0). Here k is in the reciprocal axes of the conventional cell.", "In r²SCAN+rVV10, a gap as narrow as this crystal's is often half the real one, or less."]}, "run_times": {"relaxation_and_ground_state": ["The learned potential PET-MAD, first guess at the structure, which DFT may not use (12 atoms): 13 s on 4 vCPUs (Intel Xeon).", "r²SCAN+rVV10 single point, 4 runs (12 atoms): from 4 s (49 k-points, light settings) to 16 s (36 k-points, spin-polarised) on 4 vCPUs, summing to 35 s.", "r²SCAN+rVV10 relaxation, 2 runs (12 atoms): 6 s (200 k-points, 2 steps) and 19 s (128 k-points, 6 steps) on 16 vCPUs (AMD EPYC).", "r²SCAN+rVV10 single point with band energies (12 atoms, 162 k-points, bands at 67 k-points): 13 s on 16 vCPUs (Intel Xeon).", "r²SCAN+rVV10 single point with band energies, 2 runs (12 atoms, 162 k-points): 10 s (bands at 20 k-points) and 23 s (bands at 23 k-points) on 4 vCPUs.", "Together these used 16 vCPU-minutes."]}}